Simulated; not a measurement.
{"title": "A matched pair for the selective deposition of Ru: Ru(EtCp)₂, with Hacac as the inhibitor, on Ru(0001) and on TiO₂", "precursor": "Ru(EtCp)₂ [bis(ethylcyclopentadienyl)ruthenium]", "inhibitor": "Hacac [acetylacetone (enol)]", "co-reactant": "H₂ [hydrogen]", "series": ["Selective deposition: each precursor, after Hacac [acetylacetone (enol)], on two surfaces. The first is bare Ru(0001), and the second is amorphous TiO₂ with 4.1 OH per nm²", "Selective deposition: Ru(EtCp)₂ [bis(ethylcyclopentadienyl)ruthenium], after each inhibitor, on two surfaces. The first is bare Ru(0001), and the second is amorphous TiO₂ with 4.1 OH per nm²", "Selective deposition: Ru(EtCp)₂ [bis(ethylcyclopentadienyl)ruthenium], after Hacac [acetylacetone (enol)], on two surfaces. The first is bare Ru(0001), and the second is each member in turn"], "method": "Plane-wave PAW DFT, on periodic slabs. Learned potentials quenched any glass and proposed the poses and paths, and r²SCAN+rVV10 refined the lowest, so it gives the structures, bond lengths and charges. The other functionals' energies are single points on those structures, with hybrids only where the slab has a gap. A lower pose or path may exist, and only a few sorts of first reaction were searched. On a layer those were up to three sorts at what is left of the surface, and one attack on the inhibitor.", "known_errors": "Such calculations failed our test of whether they predict a measured selectivity. A kinetic rule, which we fixed beforehand, turned their energies into a call of growth on one surface, on the other, or with no selectivity. It was right for 22 of 50 published cases (44%), where always saying “no selectivity” is right for 25. Of the 25 selective cases it got 6 and had 3 backwards, and it called 9 of the other 25 selective. Where all the functionals agreed it was right for 19 of 38. On 24 further cases it got 11, as does that same guess. This tests the slabs, the energies and that rule together, and says nothing of any one energy's accuracy. The simpler comparisons of rates that are given here weren't tested themselves, and neither they nor the methods' agreement should be read as a forecast of whether or where a film grows. Each surface is one small, ideal patch, which is taken to stay as it is. A rate is that of the most reactive site that was found, however scarce, so a face with few such sites can seem as reactive as one with many. Steps, grain boundaries, dirt, later reactions, the precursor's decomposition in the gas and the growth of nuclei are left out, so a ratio of first steps' rates isn't a film's selectivity. This method's transition states missed our check against measurements: r²SCAN+rVV10 put 18 of 19, mostly of small molecules on silicon and metals, lower against the gas than experiments do, and was off by 0.38 eV on average (76% of their mean size, or 3.7 decades in a rate at 250 °C), and rev-vdW-DF2 by 0.30 eV (59%). A second check judged r²SCAN+rVV10's mean errors by pass marks that we fixed beforehand. Its measurements are mostly of small molecules, and its desorptions mostly of weakly bound ones, near 200 K. The 55 free-energy barriers to desorption from metals were 22% off, mostly too high, which passes, but is no better than guessing one value for all (rev-vdW-DF2 was 30% off, mostly too low, and misses). Without Au and Ag r²SCAN+rVV10's error is 32%, which would miss. The 31 on bare oxides and graphite were 18% off, which passes (rev-vdW-DF2 was 29% off, and misses). The 20 prefactors of desorption were 1.5 decades off, mostly too high, which only just passes, but is no better than guessing one value for all. The 16 free-energy barriers to a first reaction on metals were 26% off, mostly too low, which misses (rev-vdW-DF2 was 26% off, mostly too low, and misses). The 14 free-energy barriers to a layer's decomposition on metals were 51% off, mostly too high, which misses, and is no better than guessing one value for all (rev-vdW-DF2 was 50% off, and misses). The worst was four times too high, in a perfect layer that left its fragments no free site, and 3 more layers gave no value. The 10 chances that a precursor reacts at a collision were 4.2 decades off, too high in 8, which misses, and is no better than guessing one value for all (rev-vdW-DF2 was 4.0 decades off, too high in 8, and misses). About half of those references are our estimates from the dose that saturates a face, whereas the calculation is for its best site. The 12 chances that H₂ or CH₄ reacts at a collision with a metal were 1.6 decades off, too high in 12, which passes (rev-vdW-DF2 was 1.0 decades off, too high in 10, and passes). The 43 full layers' densities were 27% off, which misses. On metals the outcome was right for 42 of 43 molecules that react on heating, and 18 of 27 that leave whole, which misses. Another 5 of its slowest cases hadn't ended. No rate was checked for a precursor of Mo, Ru or Hf, on a native oxide, or for any precursor on a layer.", "definitions": "Energies are electronic ones, in eV, with no zero-point term. A binding energy, a top and a reaction energy count from the surface and the molecule apart, and are negative where they lie lower. A reaction's top is its highest saddle, or what stands in for one, and its products may lie higher still. Its barrier is that top above the whole molecule's bound state, as it's given. No barrier was searched between that state and the gas or a path's start, so the desorption barrier is taken as the binding's size. A reaction's values are those of the site where its path was followed, and its product may lie lower at another. A table of the fastest reaction's rates takes each method's own fastest at each temperature. But on a layer each reaction's way in from the gas was followed too, and gives the top where it's the harder step. A layer's loss counts from the intact layer, with any co-reactant apart. It's that of one of the better-held molecules, so a weaker one may go sooner, and the last ones later. A method that has no value for it is given r²SCAN+rVV10's in the fates. Those and the uptakes are a freshly dosed layer's, before any co-reactant. A star marks what is bound to the surface, and ·H a molecule or ligand that has taken up a hydrogen.", "rates": {"about": "Rates are by transition-state theory, from each named method's energies on r²SCAN+rVV10's structures, with a value for each temperature. The spread is the range of the methods' logarithms. rev-vdW-DF2 and optB88-vdW are close kin, so their agreement shows little. Gases are ideal, with their translation, rigid rotation, symmetry number and spin. Calculated vibrations are r²SCAN+rVV10's harmonic ones, of the whole molecule and of the surface's light atoms that it engages. A small imaginary one counts as real, and any under 50 cm⁻¹ is raised to that. Estimated vibrations come from a rule of ours, which turns a gas's rigid motions into soft vibrations and is fitted to calculated ones, so their prefactors are only typical ones. On 919 calculated states, most of them outside that fit, it misses the free energy's thermal part by 12% on average (about 13-fold in a rate at 280 °C), and by far more with bulky ligands, so it's shifted to match a like calculated state where there is one. For a bulky precursor that is bonded or reacting on an insulator's layer, that shift instead comes from fits of ours to how tightly its structure is held, made on about 4,000 calculated states. With each face left out in turn, they miss those states' thermal part by 5% on average (about threefold in a rate at 250 °C). They're less sure in the most crowded states, and at a top that is no saddle. On a conductor's layer the same fits are used, and are less sure, since they were made on insulators. They're corrected there by half of their mean miss on the clean face, for that precursor or else for others. Every site is taken to cover 0.2 nm², to match the calculated one, to ignore its neighbours and to trap each molecule that strikes it while it's empty. Desorption follows from that by detailed balance. “At once” marks a constant over kT/h, about 10¹³ s⁻¹, where this theory fails and no spread is given. A reaction's rate is how fast an unreacted site is converted for good, if that were its only reaction. A product can fall back until its by-product leaves, or until a further step uses it up, which is assumed to take a second. Only the time that a site spends unreacted is counted, so a rate can exceed that step's. A reaction with no barrier, whose product lies below the bound molecule, is taken straight from the gas, with no wait as that molecule, so its rate is an upper limit. A layer's group that leaves as a molecule counts as lost only once it's in the gas. An H atom that splits off an arriving molecule on a metal is assumed not to return. The rate includes the wait for a molecule, so it can't exceed the collisions, and methods that all reach that limit may still differ on the barrier. Tunnelling, other conformers and a weakly bound molecule's free gliding are left out, so the spread isn't the whole error. These are single steps on an ideal face, and not rates of growth.", "celsius": [150, 250, 350], "pressures_Pa": {"precursor": 10, "inhibitor": 100, "co-reactant": 100}}, "surfaces": {"Ru(0001)": {"is": "bare Ru(0001)", "work_function_eV": {"r²SCAN+rVV10": 5.15}}, "TiO₂": {"is": "amorphous TiO₂ with 4.1 OH per nm²", "note": "This is one patch of 1.5 nm² of one glass, whose sites differ from each other and from other patches'. It has a hollow about 5 Å deep.", "slab's_band_edges_from_the_vacuum_eV": {"r²SCAN+rVV10": {"highest_filled": -7.82, "lowest_empty": -4.6}, "HSE06-D3(BJ)": {"highest_filled": -8.55, "lowest_empty": -4.15}}}}, "precursor_on_the_clean_surfaces": {"Ru(0001)": {"cell": "1.01 nm², 64 atoms before the gas, 3×3 k-points and 510 eV", "doubts": ["Some of these results are doubtful; see the notes after them."], "whole_molecule": {"shortest_distances_Å": {"its Ru to the face's Ru": 2.56, "its C to the face's Ru": 2.14}, "its_most_stretched_bond": "Ru–C, by 114%", "bader_charge_of_the_bound_molecule_e": -0.38, "binding_energy_eV": {"r²SCAN+rVV10": -3.15, "rev-vdW-DF2": -2.7, "optB88-vdW": -2.62, "spread": "0.53 eV (17%)"}, "vibrations": "calculated", "desorption": {"log10_prefactor_per_second_at_250_C": 18.1, "log10_rate_constant_per_second": {"r²SCAN+rVV10": [-20.3, -13.0, -8.0], "rev-vdW-DF2": [-15.0, -8.6, -4.3], "optB88-vdW": [-14.0, -7.9, -3.7], "spread": [6.3, 5.1, 4.3]}}}, "fastest_reaction_by_r²SCAN+rVV10_at_250_C": {"equation": "Ru(EtCp)₂ → C₁₄H₁₇Ru* + H*, by C–H scission", "doubts": ["Its top is the highest structure on the lowest way through all that DFT's search calculated, and may be no true saddle.", "Some of these results are doubtful; see the notes after them."], "sort": "scission of one of its C–H bonds", "lengths_at_its_top_Å": {"C–H, parting": 1.44}, "bader_charge_of_the_gas's_atoms_at_its_end_e": -0.59, "reaction_energy_eV": {"r²SCAN+rVV10": -3.94, "rev-vdW-DF2": -3.44, "optB88-vdW": -3.31, "spread": "0.63 eV (16%)"}, "vibrations": "calculated", "log10_prefactor_per_second_at_250_C": 13.0, "notes_on_the_results": {"doubts": ["An approximate top stands in for its transition state, so its rate is rough.", "On its path the molecule comes near its periodic image, so the values include that contact."]}}, "other_reactions": [{"equation": "Ru(EtCp)₂ → Ru(EtCp)* + EtCp*", "no_result": "DFT followed it, but its top, its product or its rate was unsound, so its values are left out. As calculated it wasn't clearly faster than those that are given, though it might be."}], "notes_on_the_results": {"doubts": ["The bound molecule comes within 2.3 Å of its periodic image, so its energy includes that contact.", "The bound molecule has a bond far longer than in the gas (Ru–C, by 114%), so it's only loosely called whole. Its binding, and the barriers that count from it, are those of a molecule that has already opened or partly come apart."]}}}, "inhibitor_on_the_clean_surfaces": {"Ru(0001)": {"cell": "1.01 nm², 64 atoms before the gas, 3×3 k-points and 540 eV", "whole_molecule": {"shortest_distances_Å": {"its C to the face's Ru": 2.18, "its O to the face's Ru": 2.11, "its H to the face's Ru": 1.83}, "its_most_stretched_bond": "C–H, by 9%", "bader_charge_of_the_bound_molecule_e": -0.6, "binding_energy_eV": {"r²SCAN+rVV10": -2.17, "rev-vdW-DF2": -1.67, "optB88-vdW": -1.52, "spread": "0.65 eV (30%)"}, "vibrations": "calculated", "desorption": {"log10_prefactor_per_second_at_250_C": 20.0, "log10_rate_constant_per_second": {"r²SCAN+rVV10": [-6.1, -1.1, 2.3], "rev-vdW-DF2": [-0.2, 3.7, 6.3], "optB88-vdW": [1.5, 5.1, 7.5], "spread": [7.6, 6.2, 5.2]}}}, "fastest_reaction_by_r²SCAN+rVV10_at_250_C": {"equation": "Hacac → C₅H₇O₂* + H*, by C–H scission", "doubts": ["Some of these results are doubtful; see the notes after them."], "sort": "scission of one of its C–H bonds", "lengths_at_its_top_Å": {"C–H, parting": 1.39}, "bader_charge_of_the_gas's_atoms_at_its_end_e": -1.01, "reaction_energy_eV": {"r²SCAN+rVV10": -3.0, "rev-vdW-DF2": -2.44, "optB88-vdW": -2.28, "spread": "0.72 eV (24%)"}, "vibrations": "calculated", "notes_on_the_results": {"doubts": ["Its reaction energy is that of a lower form of the product, to which no way was calculated."]}}, "other_reactions": [{"equation": "Hacac → acac* + H*, by O–H scission", "doubts": ["Some of these results are doubtful; see the notes after them."], "r²SCAN+rVV10": {"reaction_energy_eV": -2.68}, "notes_on_the_results": {"doubts": ["Its reaction energy is that of a lower form of the product, to which no way was calculated."]}}]}, "TiO₂": {"whole_molecule": {"shortest_distances_Å": {"its O to the face's Ti": 2.09, "its H to the face's O": 1.4}, "its_most_stretched_bond": "O–H, by 3%", "bader_charge_of_the_bound_molecule_e": 0.04, "binding_energy_eV": {"r²SCAN+rVV10": -1.24, "rev-vdW-DF2": -0.96, "optB88-vdW": -1.19, "HSE06-D3(BJ)": -1.18, "ωB97M-V": -1.22, "spread": "0.28 eV (23%)"}, "vibrations": "calculated", "desorption": {"log10_prefactor_per_second_at_250_C": 18.5, "log10_rate_constant_per_second": {"r²SCAN+rVV10": [4.7, 7.4, 9.1], "rev-vdW-DF2": [8.1, 10.1, 11.4], "optB88-vdW": [5.3, 7.9, 9.5], "HSE06-D3(BJ)": [5.5, 8.0, 9.7], "ωB97M-V": [4.9, 7.5, 9.3], "spread": [3.4, 2.7, 2.3]}}}, "fastest_reaction_by_r²SCAN+rVV10_at_250_C": {"equation": "OH* + Hacac → acac* + H₂O", "doubts": ["Some of these results are doubtful; see the notes after them."], "sort": "condensation of its O–H with the face's O–H group", "lengths_at_its_top_Å": {"H–O, forming": 1.31, "Ti–O, forming": 2.32}, "reaction_energy_with_the_by_product_in_the_gas_eV": {"r²SCAN+rVV10": -0.07, "rev-vdW-DF2": 0.06, "optB88-vdW": -0.11, "HSE06-D3(BJ)": -0.06, "ωB97M-V": -0.01, "spread": "0.17 eV"}, "desorption_barrier_of_the_by_product_eV": {"r²SCAN+rVV10": 1.3, "rev-vdW-DF2": 1.12, "optB88-vdW": 1.19, "HSE06-D3(BJ)": 1.22, "ωB97M-V": 1.31, "spread": "0.19 eV (15%)"}, "vibrations": "calculated and estimated", "log10_prefactor_per_second_at_250_C": 12.9, "notes_on_the_results": {"doubts": ["Its rate has the by-product leave before the product takes its settled form. If the two go together, the reaction may last more readily than its rate says, by up to 1.6 decades in r²SCAN+rVV10 at 250 °C."]}}, "other_reactions": [{"equation": "Hacac → acac* + H*, by O–H scission", "r²SCAN+rVV10": {"reaction_energy_eV": -1.39}, "notes_on_the_results": {"doubts": ["No barrier was found.", "At 250 °C its product mostly falls back."]}}]}}, "inhibitor_layers": {"Ru(0001)": {"form": "a layer of C₅H₇O₂ from Hacac, held by C–Ru and O–Ru bonds (Hacac → C₅H₇O₂* + ½ H₂)", "molecules_in_the_cell": 4, "molecules_per_nm2": 2.5, "height_Å": 4.5, "bonds_to_the_face": {"C–Ru": {"for_each_molecule": 3.0, "mean_Å": 2.25}, "O–Ru": {"for_each_molecule": 1.8, "mean_Å": 2.17}}, "share_of_the_face_hidden_from_above": 0.89, "widest_opening_from_above_Å": 1.5, "widest_opening_with_one_missing_Å": 3.9, "energy_of_adding_the_first_eV": {"r²SCAN+rVV10": -2.35, "rev-vdW-DF2": -1.91, "optB88-vdW": -1.8, "spread": "0.55 eV (23%)"}}, "TiO₂": {"form": "a layer of C₅H₇O₂ from Hacac, held by O–Ti bonds, in place of some of the face's OH (Hacac + OH* → C₅H₇O₂* + H₂O)", "molecules_in_the_cell": 3, "molecules_per_nm2": 2.0, "height_Å": 3.3, "bonds_to_the_face": {"O–Ti": {"for_each_molecule": 2.0, "mean_Å": 2.01}}, "share_of_the_face_hidden_from_above": 0.64, "widest_opening_from_above_Å": 4.3, "widest_opening_with_one_missing_Å": 6.5, "face's_protons_left_in_the_cell": {"O–H": 3}, "energy_of_adding_the_first_eV": {"r²SCAN+rVV10": -1.05, "rev-vdW-DF2": -0.87, "optB88-vdW": -1.04, "HSE06-D3(BJ)": -1.08, "ωB97M-V": -1.09, "spread": "0.22 eV (21%)"}, "loss_by_heat": {"equation": "C₅H₇O₂* + H* → Hacac", "doubts": ["Some of these results are doubtful; see the notes after them."], "note": "In r²SCAN+rVV10 its top is crossed far faster than this, and the rate is set by the escape of what leaves.", "reaction_energy_with_the_by_product_adsorbed_eV": {"rev-vdW-DF2": 0.27, "optB88-vdW": 0.2, "HSE06-D3(BJ)": 0.27, "ωB97M-V": 0.29}, "reaction_energy_with_the_by_product_in_the_gas_eV": {"r²SCAN+rVV10": 1.89, "rev-vdW-DF2": 1.53, "optB88-vdW": 1.81, "HSE06-D3(BJ)": 1.9, "ωB97M-V": 2.01, "spread": "0.48 eV (25%)"}, "vibrations": "calculated", "log10_rate_per_molecule_per_second": {"r²SCAN+rVV10": [-2.7, 1.3, 4.1], "rev-vdW-DF2": [1.6, 4.8, 7.0], "optB88-vdW": [-1.7, 2.1, 4.7], "HSE06-D3(BJ)": [-2.9, 1.2, 4.0], "ωB97M-V": [-4.1, 0.2, 3.1], "spread": [5.7, 4.6, 3.9]}, "notes_on_the_results": {"doubts": ["A stretch of its way has no located saddle, and a higher one may lie there.", "The layer is crowded, in that its weakest molecule gains 1.0 eV less than a lone one in r²SCAN+rVV10. Any one molecule's loss can relieve that, so a fast loss may only thin the layer."]}}, "loss_by_H₂": {"equation": "C₅H₇O₂* + H₂ → Hacac + H*", "doubts": ["Some of these results are doubtful; see the notes after them."], "reaction_energy_with_the_by_product_in_the_gas_eV": {"r²SCAN+rVV10": 2.29, "rev-vdW-DF2": 2.09, "optB88-vdW": 2.37, "HSE06-D3(BJ)": 2.12, "ωB97M-V": 2.17, "spread": "0.28 eV (12%)"}, "vibrations": "calculated", "log10_rate_per_molecule_per_second": {"r²SCAN+rVV10": [-18.3, -13.1, -9.7], "rev-vdW-DF2": [-16.0, -11.3, -8.6], "optB88-vdW": [-19.4, -13.9, -10.3], "HSE06-D3(BJ)": [-16.3, -11.5, -8.4], "ωB97M-V": [-17.1, -12.7, -10.0], "spread": [3.4, 2.6, 1.9]}, "notes_on_the_results": {"doubts": ["The layer is crowded, in that its weakest molecule gains 1.0 eV less than a lone one in r²SCAN+rVV10. Any one molecule's loss can relieve that, so a fast loss may only thin the layer."]}}}}, "precursor_on_a_full_layer": {"Ru(0001)": {"cell": "1.57 nm², with 156 atoms in the slab and its layer, 2×2 k-points and a cutoff of 540 eV", "not_searched": ["The clean face's reaction Ru(EtCp)₂ → Ru(EtCp)* + EtCp* wasn't searched here."], "whole_molecule": {"shortest_distances_Å": {"its H to an inhibitor's O": 2.42}, "height_of_its_Ru_above_the_undisturbed_layer's_highest_heavy_atom_Å": 0.5, "bader_charge_of_the_bound_molecule_e": -0.01, "binding_energy_eV": {"r²SCAN+rVV10": -0.95, "rev-vdW-DF2": -0.85, "optB88-vdW": -1.17, "spread": "0.32 eV (34%)"}, "vibrations": "estimated", "desorption": {"log10_prefactor_per_second_at_250_C": 18.2, "log10_rate_constant_per_second": {"r²SCAN+rVV10": [8.3, 10.2, 11.5], "rev-vdW-DF2": [9.5, 11.2, 12.3], "optB88-vdW": [5.7, 8.1, 9.7], "spread": [3.1, 2.6]}}}, "other_reactions": [{"equation": "[C₅H₆O₂]H* + Ru(EtCp)₂ → [C₅H₆O₂]Ru(EtCp)* + EtCpH, where the inhibitor's group is in square brackets", "r²SCAN+rVV10": {"reaction_energy_with_the_by_product_in_the_gas_eV": 2.41}}]}, "TiO₂": {"note": "These take the layer as given, though r²SCAN+rVV10 doesn't show it to stay at 250 or 350 °C.", "doubts": ["Some of these results are doubtful; see the notes after them."], "not_searched": ["The clean face's reaction Ru(EtCp)₂ → Ru(EtCp)* + EtCp* wasn't searched here.", "The products of an attack at the O that anchors the inhibitor, with a ligand going to the face's Ti didn't keep their bonds as DFT relaxed them."], "whole_molecule": {"shortest_distances_Å": {"its C to the face's H": 2.21}, "height_of_its_Ru_above_the_undisturbed_layer's_highest_heavy_atom_Å": -0.5, "bader_charge_of_the_bound_molecule_e": 0.03, "binding_energy_eV": {"r²SCAN+rVV10": -1.12, "rev-vdW-DF2": -0.96, "optB88-vdW": -1.43, "HSE06-D3(BJ)": -1.28, "spread": "0.47 eV (42%)"}, "vibrations": "estimated", "desorption": {"log10_prefactor_per_second_at_250_C": 18.2, "log10_rate_constant_per_second": {"r²SCAN+rVV10": [6.2, 8.5, 10.1], "rev-vdW-DF2": [8.1, 10.1, 11.4], "optB88-vdW": [2.6, 5.6, 7.6], "HSE06-D3(BJ)": [4.3, 7.0, 8.8], "spread": [5.5, 4.5]}}}, "notes_on_the_results": {"doubts": ["Other bonds changed too, or an inhibitor was pushed up, and the energies include that."]}}}, "precursor_on_a_layer_with_one_molecule_missing": {"TiO₂": {"note": "These take the layer as given, though r²SCAN+rVV10 doesn't show it to stay at 250 or 350 °C.", "not_searched": ["The clean face's reaction Ru(EtCp)₂ → Ru(EtCp)* + EtCp* wasn't searched here.", "The products of an attack at the O that anchors the inhibitor, with a ligand going to the face's Ti didn't keep their bonds as DFT relaxed them."], "whole_molecule": {"shortest_distances_Å": {"its C to the face's H": 2.37}, "height_of_its_Ru_above_the_undisturbed_layer's_highest_heavy_atom_Å": -0.1, "bader_charge_of_the_bound_molecule_e": 0.03, "binding_energy_eV": {"r²SCAN+rVV10": -0.98, "rev-vdW-DF2": -0.86, "optB88-vdW": -1.22, "HSE06-D3(BJ)": -1.16, "ωB97M-V": -1.09, "spread": "0.36 eV (37%)"}, "vibrations": "estimated", "desorption": {"log10_prefactor_per_second_at_250_C": 18.2, "log10_rate_constant_per_second": {"r²SCAN+rVV10": [7.9, 9.9, 11.2], "rev-vdW-DF2": [9.3, 11.0, 12.2], "optB88-vdW": [5.1, 7.6, 9.3], "HSE06-D3(BJ)": [5.7, 8.1, 9.8], "ωB97M-V": [6.5, 8.8, 10.3], "spread": [4.2, 3.4, 2.9]}}}, "fastest_reaction_by_r²SCAN+rVV10_at_250_C": {"equation": "O–H* + Ru(EtCp)₂ → O–Ru(EtCp)* + EtCpH", "sort": "exchange of its EtCp with the face's O–H", "lengths_at_its_top_Å": {"O–H, parting": 1.23, "H–C, forming": 1.36, "Ru–O, forming": 2.14}, "reaction_energy_with_the_by_product_in_the_gas_eV": {"r²SCAN+rVV10": 1.27, "rev-vdW-DF2": 1.27, "optB88-vdW": 1.01, "HSE06-D3(BJ)": 1.29, "ωB97M-V": 1.5, "spread": "0.49 eV (39%)"}, "desorption_barrier_of_the_by_product_eV": {"r²SCAN+rVV10": 1.02, "rev-vdW-DF2": 1.01, "optB88-vdW": 1.22, "HSE06-D3(BJ)": 1.01, "ωB97M-V": 0.98, "spread": "0.24 eV (24%)"}, "vibrations": "estimated", "log10_prefactor_per_second_at_250_C": 13.0}}}, "comparison": {"about": "These are calculated steps on ideal slabs, and no forecast of whether or where a film grows, even where the methods agree. A rule that we built on such steps called 22 of 50 published cases of selective deposition rightly (44%), where always saying “no selectivity” gets 25. What follows comes from the same states as the rates above. The precursor's uptake is how often an empty site gains it for at least a second. Where the bound molecule stays that long, every collision is assumed to count, less any that a calculated saddle before that state turns back. Otherwise it's the collisions times the chance of its likeliest reaction that leaves its central atom there. It has a range where a product can fall back or carry that atom off, or where the whole molecule, if it ignored its neighbours, would fill most sites but leaves within a second, as the further step that uses that state up takes a second or no time. Where r²SCAN+rVV10 has a by-product leave within that second, its calculated exit is the further step, and gives no range. By our own criterion the inhibitor stays where a lone molecule takes the layer's form within 100 s at 100 Pa, and then can't return to the gas within a second. A form that loses an H to a metal, or an acidic one to a bare metallic nitride's N or a metal's adsorbed O (whose hop to the metal is assumed), stays instead unless it's over 0.2 eV uphill in free energy, with that H adsorbed or gone as H₂ at 0.1 Pa, and always where we lack the H's energy. The layer is then taken to be complete, unless heat removes one of its molecules, or takes one over the top of a scission on a metal (other than a β hydrogen's), within a second, which may only thin it, and the precursor then has no rate. Nor has it where a form that wouldn't last crosses such a top, or loses one of two fragments other than H, sooner than it returns to the gas. Otherwise, where no form stays the surface is taken to be clean, though a few molecules may still break there, and where only another form does, whose layer wasn't calculated, the precursor has no rate. A layer is full by our own cut-off on what a further molecule gains, and a missing molecule's site is as it was before the inhibitor came. Further bonds, cross-links and reactions of a molecule's leftover ligands are left out, and only a few sorts of loss were searched. A form that has given off a by-product is assumed not to return, though on a hydroxylated oxide it might, by taking a neighbouring OH's proton.", "the_inhibitor's_fate": {"Ru(0001)": {"note": "These leave out its decomposition, which has no calculated rate.", "r²SCAN+rVV10": ["stays unless it decomposes", "stays unless it decomposes", "stays unless it decomposes"], "rev-vdW-DF2": ["stays unless it decomposes", "stays unless it decomposes", "stays but may not fill its layer"], "optB88-vdW": ["stays unless it decomposes", "stays unless it decomposes", "stays but may not fill its layer"]}, "TiO₂": {"rev-vdW-DF2": ["thins or decomposes", "thins or decomposes", "thins or decomposes"], "optB88-vdW": ["stays", "thins or decomposes", "thins or decomposes"], "ωB97M-V": ["stays", "thins or decomposes", "thins or decomposes"]}}, "log10_of_the_precursor's_uptake_on_Ru(0001)_over_that_on_TiO₂": {"without the inhibitor": {"r²SCAN+rVV10": ["0.0 to 13.8", 11.3, 9.8], "rev-vdW-DF2": [14.1, 11.6, 10.2], "optB88-vdW": ["0.0 to 10.8", 9.4, 8.0], "spread": [14.1, 2.2, 2.2]}}, "at_250_C": {"the inhibitor": "By r²SCAN+rVV10, on Ru(0001) the inhibitor stays unless it decomposes, and on TiO₂ it thins or decomposes. On Ru(0001) no rate is given for the layer's loss by heat or H₂. On TiO₂ heat removes a better-held molecule of the layer in very roughly 10^-1 s (C₅H₇O₂* + H* → Hacac, +1.9 eV), which may only thin it, as it's crowded. What that leaves can differ from the calculated gap. The film's own surface is like Ru(0001), so in this model further doses of the inhibitor would fare on the film as they do there.", "without the inhibitor": "By r²SCAN+rVV10, on Ru(0001) the precursor binds by 3.2 eV and stays, and is assumed to be taken up at every collision, which is an upper limit, as any barrier on its way in is left out. On Ru(0001) its bound state already has a bond far longer than in the gas, and so is partly reacted. On TiO₂ the precursor is taken up by reacting (O–H* + Ru(EtCp)₂ → O–Ru(EtCp)* + EtCpH), at about 10^-7 s⁻¹. Its calculated uptake is at least tenfold faster on Ru(0001) by all 3 methods."}}}